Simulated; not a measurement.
{"formula": "SrSn2Se4", "space_group": "Fdd2", "property": "relaxed structure and ground state", "method": {"name": "optB86b-vdW", "program": "VASP 6.6.1", "in_general": "The crystal is relaxed with density functional theory in VASP, a plane-wave PAW code, using optB86b-vdW, a nonlocal van der Waals functional, with spin. DFT starts from a learned potential's guess (PET-MAD or PET-OMat) where that lies near the starting structure, and from the starting structure too where the guess goes far. A few collinear magnetic orders are tried wherever a moment survives, and the relaxation keeps the starting symmetry unless such an order lowers it. All this is at 0 K, for perfectly ordered crystals, without zero-point energy, spin–orbit coupling or a Hubbard U. VASP gives the energies, forces and stresses, and our own optimiser moves the atoms and the cell, with the stress corrected for the finite cutoff."}, "values": {"volume_Å3_per_atom": 29.7, "density_g_per_cm3": 5.12, "formation_energy_eV_per_atom": -0.852, "band_gap_eV": 1.12, "least_direct_gap_eV": 1.16, "magnetic_order": "none"}, "structure": {"cell": {"a": 21.017, "b": 21.193, "c": 14.937}, "sites": [["Sr", "8a", 0, 0, 0], ["Sr", "8a", 0, 0, 0.4787], ["Sr", "16b", 0.0036, 0.2463, 0.9905], ["Sn", "16b", 0.0583, 0.1258, 0.1954], ["Sn", "16b", 0.0856, 0.3774, 0.2684], ["Sn", "16b", 0.1074, 0.3745, 0.7716], ["Sn", "16b", 0.1119, 0.1247, 0.751], ["Se", "16b", 0.0391, 0.3743, 0.5907], ["Se", "16b", 0.0254, 0.1217, 0.8724], ["Se", "16b", 0.0148, 0.1273, 0.3556], ["Se", "16b", 0.0283, 0.3758, 0.0769], ["Se", "16b", 0.1087, 0.2251, 0.6535], ["Se", "16b", 0.1086, 0.0261, 0.6497], ["Se", "16b", 0.1181, 0.2241, 0.141], ["Se", "16b", 0.1187, 0.0277, 0.1409]], "relaxed_in": "optB86b-vdW", "starting_structure": "a measured one from the Crystallography Open Database", "before_relaxation": {"space_group": "Fdd2", "cell": {"a": 21.892, "b": 21.893, "c": 13.547}, "sites": [["Sr", "8a", 0, 0, 0], ["Sr", "8a", 0, 0, 0.4948], ["Sr", "16b", 0.0018, 0.2473, 0.9958], ["Sn", "16b", 0.0683, 0.1254, 0.2067], ["Sn", "16b", 0.0741, 0.3748, 0.2785], ["Sn", "16b", 0.1127, 0.3761, 0.7489], ["Sn", "16b", 0.114, 0.1246, 0.7488], ["Se", "16b", 0.0317, 0.3755, 0.6107], ["Se", "16b", 0.0337, 0.1231, 0.8794], ["Se", "16b", 0.0359, 0.127, 0.3844], ["Se", "16b", 0.0369, 0.3743, 0.0979], ["Se", "16b", 0.1205, 0.2153, 0.6332], ["Se", "16b", 0.121, 0.0355, 0.6299], ["Se", "16b", 0.1222, 0.2156, 0.1301], ["Se", "16b", 0.1227, 0.034, 0.1329]]}}, "measured": ["The calculation began from the structure of COD 4000406 (Assoud et al., Chemistry of Materials, 2004, doi:10.1021/cm0499242)."], "notes_on_the_results": {"notes": ["Relaxed SrSn₂Se₄: space group Fdd2, 56 atoms in the primitive cell, 29.70 Å³ per atom, 5.12 g/cm³", "Neighbours: Sr1 and Sr3 have 8 Se at 3.08 to 3.45 Å [distorted SrSe₈ triangular dodecahedron]. Sr2 has 8 Se at 3.07 to 3.47 Å. Sn1 and Sn4 have 4 Se at 2.56 to 2.58 Å [SnSe₄ tetrahedron, angles 101 to 119°]. Sn2 and Sn3 have 4 Se at 2.80 to 3.10 Å [SnSe₄, with angles of 86 to 136°; more Se from 3.62 Å]. Se1, Se4, Se5, Se7 and Se8 have 2 Sn (1 at 2.57 to 2.58 and 1 at 2.91 to 3.10 Å) and 2 Sr at 3.07 to 3.45 Å. Se2 and Se3 have 2 Sn at 2.56 to 2.86 Å (85 to 101° apart) and 2 Sr at 3.21 to 3.37 Å. Se6 has 2 Sn at 2.58 and 2.92 Å (78° apart) and 2 Sr at 3.26 and 3.47 Å. The shortest Sn–Sn distance is 3.46 Å and Sr–Sn 3.93 Å.", "DFT ends in this structure both from the starting structure and from a learned potential's guess.", "Formation energy: −0.852 eV per atom, from fcc Sr (space group Fm-3m), white Sn (space group I4_1/amd; optB86b-vdW puts this form 23 meV per atom lower than grey Sn) and trigonal Se (space group P3_121).", "Magnetism: no moments survive from a start with parallel spins.", "Band gap (optB86b-vdW): 1.12 eV, indirect, from a point near k = (0.33, 0, 0.33) to a point near k = (0, 0, 0.39). At their nearest, the two edges' k-points lie 0.10 Å⁻¹ apart. The least direct gap is 1.16 eV, at a point near k = (0.17, 0, 0.36). Here k is in the reciprocal axes of the conventional cell."]}, "run_times": {"this_calculation": ["The learned potential PET-MAD, first guess at the structure, which DFT may not use (56 atoms): 29 s on 4 vCPUs (AMD EPYC).", "VASP, optB86b-vdW single point, 3 runs (56 atoms): from 13 min (4 k-points, spin-polarised, light settings) to 23 min (16 k-points) on 32 vCPUs, summing to 53 min.", "The learned potential PET-OMat, finite-difference Hessian to precondition DFT's relaxation, 3 runs (56 atoms): 16 to 19 s each on 4 vCPUs, summing to 54 s.", "VASP, optB86b-vdW relaxation, 2 runs (56 atoms, 4 k-points): 35 min (4 steps) and 52 min (7 steps) on 32 vCPUs (AMD EPYC).", "VASP, optB86b-vdW relaxation, unconverged (56 atoms, 4 k-points, 26 steps): 2.5 h on 32 vCPUs (AMD EPYC).", "VASP, optB86b-vdW single point with band energies (56 atoms, 2×2×2 k-mesh, bands at 67 k-points): 2.1 h on 32 vCPUs (AMD EPYC).", "Together these used 223 vCPU-hours."]}}